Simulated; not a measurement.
{"formula": "V4CrCo", "space_group": "P4/mmm", "property": "magnetic ground state among collinear orders", "method": {"name": "r²SCAN", "program": "dft", "known_error": "On metals of V to Ni other than oxides and halides in our tests, it told rightly whether a magnet has a net moment or is an antiferromagnet in 82 of 96, made strong magnets' net moments 14% too large on average, and gave moments to 13 of 22 that have no magnetic order. Its competing phases and elements may have used any of our builds. Put on one zero, their energies agreed within 0.13 meV per atom in nine of ten, but about one magnetic run in fifty ended in another state."}, "notes": ["The moments are spins alone, and a site's is that within a sphere whose radius is about 0.4 of its atom's shortest bond.", "A label such as V1 counts that element's sites, in the structure's order.", "The polarisation is averaged over about 0.1 eV.", "Moments that are too large can reverse the polarisation's sign, as they do in iron.", "r²SCAN puts the magnetic metals Cr, Fe and Co too low in energy beside many of their compounds, so one that has been made can seem unstable, most of all where that element is among its competing phases.", "In our tests r²SCAN made most magnetic metals' net moments too large, a few by over half. A weak moment can be several times too large, and even a large one may not be real."], "caution": "Some of these results are doubtful; see the notes after them.", "structure": {"cell": {"a": 2.911, "c": 8.888}, "sites": [["V", "2g", 0, 0, 0.3367], ["V", "2h", 0.5, 0.5, 0.1624], ["Cr", "1a", 0, 0, 0], ["Co", "1d", 0.5, 0.5, 0.5]], "relaxed_in": "r²SCAN", "starting_structure": "a calculated one from the Alexandria database"}, "values": {"magnetic_order": "ferrimagnetic", "kind_of_order_is_decided_in_this_method": true, "net_moment_μB_per_formula_unit": 0.68, "magnetisation_T": 0.11, "site_moments_μB": {"V1": -0.06, "V2": -0.66, "Cr": 1.07, "Co": 1.43}, "spin_polarisation_at_fermi_level_percent": 17, "list_of_orders": [{"order": "the ground state's order (spins opposed in all of the Cr–V2 pairs at 2.51 Å, none of the V2–V2 pairs at 2.91 Å and none of the Co–Co pairs at 2.91 Å)", "energy_meV_per_magnetic_atom": 0}, {"order": "spins opposed in half of the V2–V2 pairs at 2.91 Å and half of the Co–Co pairs at 2.91 Å (0.2 μB on only half of the V and no moment on Cr)", "energy_meV_per_magnetic_atom": 19.8}, {"order": "spins opposed in half of the Co–Co pairs at 2.91 Å (0.1 μB on V and no moment on Cr)", "energy_meV_per_magnetic_atom": 20}]}, "ground_state": {"method": "r²SCAN", "program": "dft", "energy_above_hull_meV_per_atom": 50}, "notes_on_the_results": {"notes": ["By their coarse meshes of k-points, the list's energies can be several meV off.", "Spins are opposed in all of the Cr–V2 pairs at 2.51 Å and in none of the V2–V2 pairs at 2.89 Å.", "This is the lowest state found from 42 collinear starts. The list's distances and energies, per magnetic atom, are from rougher runs with fewer k-points, on the structure relaxed from parallel spins. Some spins of a parallel start turned over by themselves, so there is no relaxed parallel state to compare with. The list leaves out further states, from +25 up. The atoms that count as magnetic here are half of the V, all of the Cr and all of the Co."]}}